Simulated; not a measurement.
{"formula": "AgScS2", "space_group": "P-3m1", "property": "point defect", "of": {"defect": "F on S's site"}, "method": {"name": "r²SCAN supercell at one k-point, searched from several starting structures in PBEsol, corrected for its size, and set against HSE06's band edges", "program": "VASP 6.6.1, with our DFT code for the band edges and the permittivity, and pydefect 0.10.1 for the correction"}, "notes": ["Charges from +1 to −1 were calculated, in a supercell of 48 atoms whose images lie 9.8 Å apart. There, at one mean-value k-point, away from Γ, VASP relaxed eleven defect structures with PBEsol, and then, with r²SCAN, the best at each charge that the defect held. A relaxation stops, often at its first step in the second functional, once it is predicted to gain under 4 meV more in the first or 8 meV in the second, and that gain is counted. One that runs out of steps may have up to 50 meV left. The size correction (after Kumagai and Oba) uses a static permittivity of 15 to 30 by axis.", "F₂ is taken as no richer than at 1000 K and 1 bar, and all else is at 0 K.", "Only the nearest neighbours are listed, so longer bonds may be left out.", "The remaining notes are on the crystal's structure and ground state.", "r²SCAN puts Cu's and Ag's filled d levels too high, so such a compound's gap is typically 0.6 to 1.1 eV too narrow, and can close."], "caution": "Some of these results are doubtful; see the notes after them.", "structure": {"cell": {"a": 3.718, "c": 6.434}, "sites": [["Ag", "1a", 0, 0, 0], ["Sc", "1b", 0, 0, 0.5], ["S", "2d", "1/3", "2/3", 0.2739]], "relaxed_in": "r²SCAN", "starting_structure": "a calculated one from the Open Quantum Materials Database"}, "values": {"host_band_gap_eV": 1.94, "stable_charges": [1, -1], "transition_levels": [{"charges": "+1/-1", "above_valence_band_eV": 1.75, "below_conduction_band_eV": 0.19}], "formation_energy_with_fermi_level_at_valence_band_top_eV": {"+1": 0.12, "-1": 3.62}, "formation_energy_with_fermi_level_in_mid_gap_eV": 1.09, "growth_for_these_energies": {"favours_the_defect": "most", "chemical_potentials_from_elements_at_0_K_eV": {"F": -4.05, "S": -0.41}, "in_equilibrium_with": ["elemental Ag", "solid Sc₂S₃ from the Materials Project", "solid ScF₃ from the Materials Project"]}}, "ground_state": {"method": "r²SCAN", "program": "our DFT code", "energy_above_hull_meV_per_atom": 0, "magnetic_order": "none"}, "notes_on_the_results": {"notes": ["Aligned by the mean electrostatic potential, HSE06's valence-band top lies 0.39 eV below r²SCAN's, and its conduction-band bottom 0.26 eV above r²SCAN's, whose gap is 1.28 eV with the supercell's settings. Unless it is said below, a deep level stays put while those edges move, so its depth changes by that edge's shift.", "The level (+1/−1) takes more than one electron at once (negative U), and there the charge 0 lies 0.18 eV higher by a hydrogen-like estimate.", "At a charge of +1, it has 3 Sc at 2.24 Å, where S had 3 Sc at 2.59 Å and 3 Ag at 2.78 Å (of which 3 Ag are now 3.49 Å away), and lies 0.7 Å off the site. At a charge of −1, it has 3 Sc at 2.14 to 2.19 Å and 1 Ag at 2.93 Å, where S had 3 Sc at 2.59 Å and 3 Ag at 2.78 Å (of which 2 Ag are now 2.99 to 3.06 Å away), and lies 1.3 Å off the site, and 3 Ag atoms have moved 1.4 to 1.6 Å off their sites.", "At a charge of −1 the extra electrons spread widely from each of the search's usual starting structures that settled in PBEsol, whose conduction band lies too low. So four distorted starting structures were relaxed again at a k-point where that band lies 0.09 eV higher. The lowest structure that kept those electrons localised was relaxed in r²SCAN at the usual k-point, and kept them there too.", "Another form of this crystal is 4 meV per atom lower, so this one may be unstable to a distortion that this supercell can't hold."], "on_the_method": {"known_error": "Twenty donors' levels were 0.15 eV from measured ones on average, but the seven deeper than 0.1 eV were 0.4 off and the worst 1.4; formation energies were 0.5 eV off for Schottky and Frenkel pairs, nearly all in halides, and a like calculation of neutral oxygen vacancies was 0.8 eV off."}}, "run_times": {"this_property": ["Our DFT code, r²SCAN single point (4 atoms, 144 k-points): 7 s on 4 vCPUs (Intel Xeon).", "Our DFT code, HSE06 single point with band energies (4 atoms, 243 k-points, bands at 3 k-points): 30 s on 16 vCPUs (Intel Xeon).", "Our DFT code, r²SCAN single point with band energies (4 atoms, 288 k-points, bands at 4 k-points): 8 s on 4 vCPUs (Intel Xeon).", "Our DFT code, r²SCAN DFPT Γ-point phonons, permittivity and Born charges with their ground state (4 atoms, 243 k-points, further k-points of its own for the field's response): 41 s on 4 vCPUs (AMD EPYC).", "Our DFT code, r²SCAN DFPT Γ-point phonons with their ground state (4 atoms, 972 k-points): 13 s on 16 vCPUs (AMD EPYC).", "pydefect, finite-size charge corrections, 11 runs: 2 s each on 4 vCPUs (AMD EPYC), summing to 22 s.", "Its runs, timed or not, include those on the perfect crystal, and any on an element, but not those behind its hull of competing phases."]}}